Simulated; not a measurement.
{"formula": "Cs2TlIBr2", "space_group": "I4/mmm", "property": "spin–orbit splittings at the band edges", "method": {"name": "r²SCAN with spin–orbit coupling", "program": "dft", "known_error": "In our tests on 11 semiconductors with no atom heavier than tellurium, r²SCAN's split-off energies were typically 5% under the measured ones (in Carrier and Wei, arXiv:cond-mat/0403409), while its gaps are usually too narrow, and its spin splittings have had only one test against measurement (Sakano et al., arXiv:1205.3005)."}, "notes": ["The bands, and so the gap, were made self-consistent with spin–orbit coupling, with no atom moved.", "The crystal has an inversion, which with time reversal keeps every level twofold, so no band's spins are split.", "The ground state's gap with the coupling is from another run, whose band edges were sought in another way.", "Coordinates of k are in the reciprocal axes of the conventional cell.", "The remaining notes are on the crystal's structure and ground state.", "Without spin–orbit coupling, the gap in r²SCAN+rVV10 of a halide of Tl or Pb is typically about 10% too narrow.", "With spin–orbit coupling a gap in r²SCAN+rVV10 is usually too narrow, so it needn't be nearer the real one than the gap without."], "structure": {"cell": {"a": 5.027, "c": 21.482}, "sites": [["Cs", "4e", 0, 0, 0.3283], ["Tl", "2a", 0, 0, 0], ["I", "2b", 0, 0, 0.5], ["Br", "4e", 0, 0, 0.1583]], "relaxed_in": "r²SCAN+rVV10", "starting_structure": "a calculated one, made by putting other elements into a structure from the Materials Project or the Crystallography Open Database and relaxing it with the learned potential PET-OMat"}, "values": {"r²SCAN_gap_without_the_coupling_eV": 3.21, "r²SCAN_gap_with_the_coupling_eV": 2.75, "valence_top_at": "zone-boundary point k = (0.5, 0, 0.5)", "conduction_bottom_at": "zone-boundary point k = (0.5, 0, 0.5)", "valence_spin_splitting_meV": 0, "valence_spin_splitting_coefficient_α_eV_Å": 0, "conduction_spin_splitting_meV": 0, "conduction_spin_splitting_coefficient_α_eV_Å": 0}, "ground_state": {"method": "r²SCAN+rVV10", "program": "dft", "energy_above_hull_meV_per_atom": 51, "magnetic_order": "none"}, "notes_on_the_results": {"notes": ["Without the coupling, the valence edge at the zone-boundary point k = (0.5, 0, 0.5) has three levels within 1.05 eV. With it, the second pair of levels there lies 788 meV lower than the first, and the third 1.35 eV lower. The closest fit to one threefold level has a split-off energy of 676 meV. That doesn't count as a value, since levels so far apart may be unrelated, and fit by chance.", "Without the coupling, the conduction edge at the zone-boundary point k = (0.5, 0, 0.5) has three levels within 961 meV. With it, the second pair of levels there lies 1.13 eV higher than the first, and the third 1.58 eV higher. The closest fit to one threefold level has a split-off energy of 1.05 eV. That doesn't count as a value, since levels so far apart may be unrelated, and fit by chance."]}, "run_times": {"this_property": ["r²SCAN single point, 2 runs (6 atoms): 6 s (75 k-points) and 9 s (144 k-points) on 4 vCPUs (Intel Xeon).", "r²SCAN single point with band energies, 3 runs (6 atoms, 75 k-points): from 9 s (bands at 24 k-points) to 14 s (bands at 50 k-points) on 4 vCPUs (Intel Xeon), summing to 33 s.", "r²SCAN+SOC single point with band energies (6 atoms, 75 k-points, with a search for the band edges over many further k-points): 10 s on 16 vCPUs (Intel Xeon).", "Together these used 5.9 vCPU-minutes."]}}